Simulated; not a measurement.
{"formula": "RbCo2Se2", "space_group": "I4/mmm", "property": "electric field gradients and quadrupole couplings", "method": {"name": "r²SCAN", "program": "dft", "known_error": "In our tests on 74 crystals, none a known magnet or with a U, 83 quadrupole couplings lay typically 10% from the measured ones, but small ones can be far off, and in four salts with nearly degenerate d orbitals Fe's Mössbauer splittings were mostly 1.6 to 3 times too large."}, "notes": ["The gradients are for atoms at rest. Vzz is the tensor's principal value of largest size. A coupling is the size of eQVzz/h, for the isotope's tabulated quadrupole moment Q (Stone, IAEA, INDC(NDS)-0833, 2021).", "The remaining notes are on the crystal's structure and ground state.", "r²SCAN's large moments can open a gap in a chalcogenide or pnictide of Fe, Co or Ni that is really a metal, as FeSe is, though a real gap may also be over twice as wide.", "r²SCAN can choose the wrong magnetic order, or give one to a crystal that really has none.", "r²SCAN puts the magnetic metals Cr, Fe and Co too low in energy beside many of their compounds, so this crystal's energy above the hull may be too high."], "caution": "Some of these results are doubtful; see the notes after them.", "structure": {"cell": {"a": 3.851, "c": 14.806}, "sites": [["Rb", "2a", 0, 0, 0], ["Co", "4d", 0, 0.5, 0.25], ["Se", "4e", 0, 0, 0.3517]], "relaxed_in": "r²SCAN", "starting_structure": "a calculated one from the Materials Project"}, "values": {"sites": {"Rb": {"Vzz_1e21_V_per_m2": -3.7, "asymmetry": 0.54, "isotope": "87Rb", "quadrupole_coupling_size_MHz": 12.0, "highest_NQR_line_MHz": 6.26}, "Co": {"Vzz_1e21_V_per_m2": 8.81, "asymmetry": 0.43, "Vzz_axis": "at 75° to its shortest bond (to Se)", "isotope": "59Co", "quadrupole_coupling_size_MHz": 89.4, "highest_NQR_line_MHz": 18.8}, "Se": {"Vzz_1e21_V_per_m2": -8.63, "asymmetry": 0.91}}}, "ground_state": {"method": "r²SCAN", "program": "dft", "energy_above_hull_meV_per_atom": 55, "magnetic_order": "antiferromagnetic"}, "notes_on_the_results": {"notes": ["By Löwdin's projections, Co's d orbitals hold 7.73 electrons, and dxy + dx²−y² − (dxz + dyz)/2 − dz² is +0.30, with z along the axis of Vzz. These counts move charge from anions to cations, so they compare only between sites with like neighbours, and to about 0.03 electron. A positive imbalance makes Vzz more positive, but uneven p orbitals, which aren't counted, often outweigh it.", "The gradients are those of the magnetic state, whose order, uneven filling of the orbitals or slight distortion can give a site a gradient or an asymmetry that the structure's symmetry forbids. Where it makes a site's atoms differ, the largest is given. Vzz runs from −3.70 to −3.59 at Rb and from −8.63 to +4.70 at Se. An NQR line leaves out the hyperfine field of that order, which would split it.", "Where the asymmetry is near 1, Vzz's sign and axis say little.", "The remaining notes are on the crystal's structure and ground state.", "In its magnetic order, a distortion strains the crystal by up to 0.4% and shifts atoms by up to 0.09 Å, which is averaged out in the structure that is given."]}, "run_times": {"this_property": ["r²SCAN single point with electric field gradients (20 atoms, 288 k-points, spin-polarised): 67 s on 16 vCPUs (AMD EPYC).", "r²SCAN single point (20 atoms, 288 k-points, spin-polarised): 96 s on 16 vCPUs (AMD EPYC).", "Together these used 43 vCPU-minutes."]}}